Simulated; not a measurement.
{"formula": "Ti2FePt2CuAl2", "space_group": "P-4m2", "property": "relaxed structure and formation energy", "method": {"name": "r²SCAN", "program": "dft", "known_error": "On magnetic metals in our tests, it missed measured formation enthalpies by 0.08 eV per atom and volumes by 2% on average. Its competing phases and elements may have used one too. Put on one zero, their energies agreed within 0.13 meV per atom in nine of ten, but about one magnetic run in fifty ended in another state."}, "notes": ["A learned potential took the relaxation's first steps, and DFT finished it. No distortion of lower symmetry was looked for, except any that an order of spins or orbitals brings, so the crystal may be unstable against one.", "The values with spin–orbit coupling rest on a further run, with no atom moved and the spins started along c. All the others leave it out.", "The hull is built from a list of measured and predicted phases of these elements, in the same method. Most of those were relaxed by a learned potential and then loosely by DFT, which in a few left the potential's cell as it was.", "In our tests the cohesive energies of 22 transition metals missed by 0.4 eV per atom on average, and a compound carries its elements' errors in proportion.", "The states at the Fermi level are averaged over about 0.1 eV.", "A label such as Pt1 counts that element's sites, in the structure's order.", "Our list of phases has no other structure of this formula, so none was compared.", "r²SCAN puts the magnetic metals Cr, Fe and Co too low in energy beside many of their compounds, so one that has been made can seem unstable, most of all where that element is among its competing phases. In our tests, the formation energies of CoSb, Co₂P, Zr₂Co, HfCo₂, FeGe, FeSi and Cr₃Si lay about 0.1 to 0.2 eV per atom above measured ones, but those of Pt's alloys with Cr or Fe (CrPt₃, FePt, FePt₃ and Fe₃Pt) lay about as far below.", "r²SCAN can give a metal moments that are too large, or that the real one lacks, and can choose the wrong order."], "structure": {"cell": {"a": 4.306, "c": 6.102}, "sites": [["Ti", "2g", 0, 0.5, 0.2451], ["Fe", "1a", 0, 0, 0], ["Pt", "1b", 0.5, 0.5, 0], ["Pt", "1d", 0, 0, 0.5], ["Cu", "1c", 0.5, 0.5, 0.5], ["Al", "2g", 0, 0.5, 0.7509]], "relaxed_in": "r²SCAN", "before_relaxation": {"source": "a calculated one from the Open Quantum Materials Database", "space_group": "P-4m2", "cell": {"a": 4.322, "c": 6.131}, "sites": [["Ti", "2g", 0, 0.5, 0.2439], ["Fe", "1a", 0, 0, 0], ["Pt", "1b", 0.5, 0.5, 0], ["Pt", "1d", 0, 0, 0.5], ["Cu", "1c", 0.5, 0.5, 0.5], ["Al", "2g", 0, 0.5, 0.7511]]}}, "values": {"formation_energy_eV_per_atom": -0.767, "energy_above_hull_meV_per_atom": 0, "cohesive_energy_eV_per_atom": 5.33, "band_gap_eV": 0.0, "states_at_fermi_level_per_eV_per_atom": 0.48, "unenhanced_sommerfeld_coefficient_mJ_per_K2_per_mol_of_atoms": 1.12, "density_g_per_cm3": 9.67, "volume_Å3_per_atom": 14.14, "magnetic_order": "antiferromagnetic", "kind_of_order_is_decided_in_this_method": true, "net_moment_μB_per_formula_unit": 0.0, "formation_energy_with_spin_orbit_eV_per_atom": -0.764, "band_gap_with_spin_orbit_eV": 0.0, "states_at_fermi_level_with_spin_orbit_per_eV_per_atom": 0.47, "dimensions_of_bonding": 3, "is_polar": false, "nearest_neighbours_Å": {"Ti–Fe": 2.62, "Ti–Pt": 2.62, "Cu–Al": 2.64, "Fe–Al": 2.64, "Pt–Al": 2.64}, "neighbours": {"Ti": "2 Fe at 2.62 Å, 4 Pt (2 at 2.62 and 2 at 2.66 Å), 2 Cu at 2.66 Å and 6 Al (1 at 3.02, 4 at 3.05 and 1 at 3.09 Å)", "Fe": "4 Ti at 2.62 Å, 4 Al at 2.64 Å and 6 Pt (4 at 3.04 and 2 at 3.05 Å)", "Pt1": "4 Ti at 2.62 Å, 4 Al at 2.64 Å, 4 Fe at 3.04 Å and 2 Cu at 3.05 Å", "Pt2": "4 Al at 2.64 Å, 4 Ti at 2.66 Å, 4 Cu at 3.04 Å and 2 Fe at 3.05 Å", "Cu": "4 Al at 2.64 Å, 4 Ti at 2.66 Å and 6 Pt (4 at 3.04 and 2 at 3.05 Å)", "Al": "2 Fe at 2.64 Å, 4 Pt at 2.64 Å, 2 Cu at 2.64 Å and 6 Ti (1 at 3.02, 4 at 3.05 and 1 at 3.09 Å)"}, "lowest_mixture_of_other_formulas": [{"formula": "TiPtCuAl", "space_group": "F-43m", "share_of_atoms": 0.5, "formation_energy_eV_per_atom": -0.77, "structure_is_from": "OQMD"}, {"formula": "TiPtAl", "space_group": "P-62c", "share_of_atoms": 0.375, "formation_energy_eV_per_atom": -0.994, "structure_is_by_analogy": true}, {"formula": "Fe", "share_of_atoms": 0.125}], "energy_above_that_mixture_meV_per_atom": -10}, "notes_on_the_results": {"notes": ["The formation energy is relative to ω-Ti (lower in r²SCAN than its usual form), ferromagnetic bcc Fe, fcc Pt, fcc Cu and fcc Al."]}, "run_times": {"relaxation_and_ground_state": ["The learned potential PET-OMat, first guess at the structure, which DFT may not use (8 atoms): 8 s on 4 vCPUs (AMD EPYC).", "r²SCAN single point, 10 runs: from 12 s (8 atoms, 96 k-points, spin-polarised) to 44 s (8 atoms, 768 k-points, spin-polarised) on 4 vCPUs (AMD EPYC), summing to 4.0 min.", "r²SCAN single point, 6 runs (16 atoms, spin-polarised): from 16 s (200 k-points, light settings) to 29 s (392 k-points) on 16 vCPUs (AMD EPYC), summing to 2.1 min.", "r²SCAN relaxation, 2 runs (spin-polarised): 16 s (8 atoms, 360 k-points, 5 steps) and 44 s (16 atoms, 392 k-points, 4 steps) on 16 vCPUs (AMD EPYC).", "r²SCAN single point, 3 runs (8 atoms, spin-polarised, light settings): from 39 s (360 k-points) to 50 s (400 k-points) on 4 vCPUs (AMD EPYC), summing to 2.3 min.", "r²SCAN single point with band energies (16 atoms, 392 k-points, bands at 113 k-points, spin-polarised): 54 s on 16 vCPUs (AMD EPYC).", "r²SCAN single point with density of states (16 atoms, 5×5×5 k-mesh, 10×10×10 k-mesh for the density of states, spin-polarised): 39 s on 16 vCPUs (AMD EPYC).", "r²SCAN+SOC single point with density of states (16 atoms, 5×5×5 k-mesh, 10×10×10 k-mesh for the density of states): 4.1 min on 16 vCPUs (AMD EPYC).", "Together these used 2.8 vCPU-hours."]}}